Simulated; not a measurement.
{"series": "Ions by the loss of NH2 from In(NH2)ₙ, in the gas", "what_changes": "the number of NH2 ligands, n", "about": "These values are gathered from the members' own records, and the series may have further members that aren't given here. A pair of members is compared in the methods that have both. The methods disagree on it if two put it in opposite orders, each by more than any stated margin, and it's otherwise too close to tell if one is within that margin. Signs are counted likewise. A percentage is null where the mean size is within the margin. Agreement between methods doesn't show that they're right.", "quantities": [{"quantity": "the threshold at 0 K of dissociative attachment, with the electron on what is lost, in eV", "methods_and_checks": ["A threshold is the least energy that an electron has to bring for the parts at rest, with no barrier or resonance calculated, and a negative one means that the step gives out energy. Single points in PySCF, in a triple-zeta basis with diffuse functions (quadruple zeta for CCSD(T)), on ωB97X-D3(BJ) structures, with a shared spin–orbit shift and, unless the value is vertical, zero-point energy. A member may never have been made. Each ion has the lowest form that any start reached. Other isomers weren't searched for, and may lie lower. Thresholds of attachment aren't checked against measurements."], "members": [{"member": "e⁻ + In(NH2) → In + NH2⁻", "ωB97M-V": 2.37, "PBE0-D3(BJ)": 2.41, "r²SCAN-D4": 2.4, "B2GP-PLYP-D3(BJ)": 2.41, "CCSD(T)": 2.33}, {"member": "e⁻ + In(NH2)2 → In(NH2) + NH2⁻", "ωB97M-V": 0.54, "PBE0-D3(BJ)": 0.67, "r²SCAN-D4": 0.71, "B2GP-PLYP-D3(BJ)": 0.48, "CCSD(T)": 0.44}, {"member": "e⁻ + In(NH2)3 → In(NH2)2 + NH2⁻", "ωB97M-V": 2.4, "PBE0-D3(BJ)": 2.35, "r²SCAN-D4": 2.22, "B2GP-PLYP-D3(BJ)": 2.36, "CCSD(T)": 2.37}], "agreement": {"margin": 0.05, "all methods": {"on_each_member's_sign": {"agree": 3, "disagree": 0}, "on_each_pair's_order": {"agree": 2, "disagree": 0, "too_close_to_tell": 1}}, "PBE0-D3(BJ) against ωB97M-V": {"on_each_member's_sign": {"agree": 3, "disagree": 0}, "on_each_pair's_order": {"agree": 2, "disagree": 0, "too_close_to_tell": 1}, "mean_difference": 0.04, "mean_absolute_difference_as_percent_of_the_mean_size": 4.1, "mean_absolute_difference_in_changes_between_members_as_percent_of_their_mean_size": 9.7}, "r²SCAN-D4 against ωB97M-V": {"on_each_member's_sign": {"agree": 3, "disagree": 0}, "on_each_pair's_order": {"agree": 2, "disagree": 0, "too_close_to_tell": 1}, "mean_difference": 0.00667, "mean_absolute_difference_as_percent_of_the_mean_size": 7.2, "mean_absolute_difference_in_changes_between_members_as_percent_of_their_mean_size": 18.8}, "B2GP-PLYP-D3(BJ) against ωB97M-V": {"on_each_member's_sign": {"agree": 3, "disagree": 0}, "on_each_pair's_order": {"agree": 2, "disagree": 0, "too_close_to_tell": 1}, "mean_difference": -0.02, "mean_absolute_difference_as_percent_of_the_mean_size": 2.6, "mean_absolute_difference_in_changes_between_members_as_percent_of_their_mean_size": 5.4}, "CCSD(T) against ωB97M-V": {"on_each_member's_sign": {"agree": 3, "disagree": 0}, "on_each_pair's_order": {"agree": 2, "disagree": 0, "too_close_to_tell": 1}, "mean_difference": -0.0567, "mean_absolute_difference_as_percent_of_the_mean_size": 3.2, "mean_absolute_difference_in_changes_between_members_as_percent_of_their_mean_size": 3.8}}}, {"quantity": "the threshold at 0 K of dissociative ionisation, in eV", "methods_and_checks": ["A threshold is the least energy that an electron has to bring for the parts at rest, with no barrier or resonance calculated, and a negative one means that the step gives out energy. Single points in PySCF, in a triple-zeta basis with diffuse functions (quadruple zeta for CCSD(T)), on ωB97X-D3(BJ) structures, with a shared spin–orbit shift and, unless the value is vertical, zero-point energy. A member may never have been made. Each ion has the lowest form that any start reached. Other isomers weren't searched for, and may lie lower. The check that follows covers only the members that are marked as within it. On 16 measured thresholds of dissociative ionisation (of halomethanes, three hydrides and three carbonyls), ωB97M-V is off by a mean of 0.25 eV (2.1%), which passes the limit of 3% that was set beforehand, as do its trends."], "members": [{"member": "e⁻ + In(NH2) → In⁺ + NH2 + 2 e⁻", "ωB97M-V": 8.81, "PBE0-D3(BJ)": 8.77, "r²SCAN-D4": 8.84, "B2GP-PLYP-D3(BJ)": 8.79, "CCSD(T)": 8.81}, {"member": "e⁻ + In(NH2)2 → In(NH2)⁺ + NH2 + 2 e⁻", "ωB97M-V": 9.11, "PBE0-D3(BJ)": 9.02, "r²SCAN-D4": 9.11, "B2GP-PLYP-D3(BJ)": 8.99, "CCSD(T)": 9.09}, {"member": "e⁻ + In(NH2)3 → In(NH2)2⁺ + NH2 + 2 e⁻", "ωB97M-V": 9.71, "PBE0-D3(BJ)": 9.55, "r²SCAN-D4": 9.53, "B2GP-PLYP-D3(BJ)": 9.66, "CCSD(T)": 9.78}], "agreement": {"margin": 0.05, "all methods": {"on_each_member's_sign": {"agree": 3, "disagree": 0}, "on_each_pair's_order": {"agree": 3, "disagree": 0}}, "PBE0-D3(BJ) against ωB97M-V": {"on_each_member's_sign": {"agree": 3, "disagree": 0}, "on_each_pair's_order": {"agree": 3, "disagree": 0}, "mean_difference": -0.0967, "mean_absolute_difference_as_percent_of_the_mean_size": 1.0, "mean_absolute_difference_in_changes_between_members_as_percent_of_their_mean_size": 13.3}, "r²SCAN-D4 against ωB97M-V": {"on_each_member's_sign": {"agree": 3, "disagree": 0}, "on_each_pair's_order": {"agree": 3, "disagree": 0}, "mean_difference": -0.05, "mean_absolute_difference_as_percent_of_the_mean_size": 0.8, "mean_absolute_difference_in_changes_between_members_as_percent_of_their_mean_size": 23.3}, "B2GP-PLYP-D3(BJ) against ωB97M-V": {"on_each_member's_sign": {"agree": 3, "disagree": 0}, "on_each_pair's_order": {"agree": 3, "disagree": 0}, "mean_difference": -0.0633, "mean_absolute_difference_as_percent_of_the_mean_size": 0.7, "mean_absolute_difference_in_changes_between_members_as_percent_of_their_mean_size": 11.1}, "CCSD(T) against ωB97M-V": {"on_each_member's_sign": {"agree": 3, "disagree": 0}, "on_each_pair's_order": {"agree": 3, "disagree": 0}, "mean_difference": 0.0167, "mean_absolute_difference_as_percent_of_the_mean_size": 0.3, "mean_absolute_difference_in_changes_between_members_as_percent_of_their_mean_size": 10.0}}}, {"quantity": "the threshold at 0 K of dissociative attachment, with the electron on what remains, in eV", "methods_and_checks": ["A threshold is the least energy that an electron has to bring for the parts at rest, with no barrier or resonance calculated, and a negative one means that the step gives out energy. Single points in PySCF, in a triple-zeta basis with diffuse functions (quadruple zeta for CCSD(T)), on ωB97X-D3(BJ) structures, with a shared spin–orbit shift and, unless the value is vertical, zero-point energy. A member may never have been made. Each ion has the lowest form that any start reached. Other isomers weren't searched for, and may lie lower. Thresholds of attachment aren't checked against measurements."], "members": [{"member": "e⁻ + In(NH2) → In⁻ + NH2", "note": "One determinant may give only part of the spin–orbit lowering of the free In⁻, so thresholds that produce it may be too high.", "ωB97M-V": 2.8, "PBE0-D3(BJ)": 2.57, "r²SCAN-D4": 2.48, "B2GP-PLYP-D3(BJ)": 2.83, "CCSD(T)": 2.75}, {"member": "e⁻ + In(NH2)3 → In(NH2)2⁻ + NH2", "ωB97M-V": 1.27, "PBE0-D3(BJ)": 1.2, "r²SCAN-D4": 1.05, "B2GP-PLYP-D3(BJ)": 1.18, "CCSD(T)": 1.21}], "agreement": {"margin": 0.05, "all methods": {"on_each_member's_sign": {"agree": 2, "disagree": 0}, "on_each_pair's_order": {"agree": 1, "disagree": 0}}, "PBE0-D3(BJ) against ωB97M-V": {"on_each_member's_sign": {"agree": 2, "disagree": 0}, "on_each_pair's_order": {"agree": 1, "disagree": 0}, "mean_difference": -0.15, "mean_absolute_difference_as_percent_of_the_mean_size": 7.4, "mean_absolute_difference_in_changes_between_members_as_percent_of_their_mean_size": 10.5}, "r²SCAN-D4 against ωB97M-V": {"on_each_member's_sign": {"agree": 2, "disagree": 0}, "on_each_pair's_order": {"agree": 1, "disagree": 0}, "mean_difference": -0.27, "mean_absolute_difference_as_percent_of_the_mean_size": 13.3, "mean_absolute_difference_in_changes_between_members_as_percent_of_their_mean_size": 6.5}, "B2GP-PLYP-D3(BJ) against ωB97M-V": {"on_each_member's_sign": {"agree": 2, "disagree": 0}, "on_each_pair's_order": {"agree": 1, "disagree": 0}, "mean_difference": -0.03, "mean_absolute_difference_as_percent_of_the_mean_size": 2.9, "mean_absolute_difference_in_changes_between_members_as_percent_of_their_mean_size": 7.8}, "CCSD(T) against ωB97M-V": {"on_each_member's_sign": {"agree": 2, "disagree": 0}, "on_each_pair's_order": {"agree": 1, "disagree": 0}, "mean_difference": -0.055, "mean_absolute_difference_as_percent_of_the_mean_size": 2.7, "mean_absolute_difference_in_changes_between_members_as_percent_of_their_mean_size": 0.7}}}]}